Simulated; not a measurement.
{"film": "amorphous In–Ga–Zn oxide (In:Ga:Zn = 1:2:1)", "defect": "one added H", "series": "Added H atoms in amorphous In–Ga–Zn oxide (In:Ga:Zn = 1:2:1), from site to site", "method": "Plane-wave PAW DFT in our DFT code, at the one k-point (¼, ¼, ¼) and at the film's own fixed lattice. r²SCAN found the structures, with the middle of a smooth cutoff at 330 eV in the searches and then at 540 eV. HSE06, DD-PBE0 and HISS are single points at those structures, at 510 eV. DD-PBE0 has 1/ε∞ = 0.287 of exact exchange, by the film's calculated ε∞, and HISS is a double range-separated hybrid. An even number of electrons was relaxed without spin, and then tested for a lower magnetic state in r²SCAN, but in the hybrids only at saddles with a narrow gap. \"HSE06, relaxed\" is no single point, but has each structure converged again in HSE06. At each charge DFT relaxed starting structures about the site, and for a full shell that stayed there a learned potential proposed more. The lowest form at the site was taken, which needn't be the lowest in the cell. Where hops were searched, it then settled, step by step, into any lower minimum that it reaches with its electrons kept, either over less than 0.2 eV or, if that minimum is no hop away, by a way no higher than its lowest hop. Values are for the settled form unless they say otherwise. H was searched throughout one sphere, of radius 3.5 Å about an O, so its forms lie at different places. At +1 it's a hydroxyl. At −1 it was searched as H⁻ on metal, and separately as a hydroxyl beside two electrons that metals trap within 4.2 Å of the H, and a level takes the lower of those in each method unless it says otherwise. That second search mostly began by drawing two metals together as the O between them made way. It had no learned potential, hops or settling, so how fast its form arises is unknown, and charge 0 wasn't started from it. A formation energy has the Fermi level at the conduction edge, counts O from ½O₂ and H from ½H₂ at rest, and has Kumagai and Oba's correction for a charge's images. A level (q/q′) is the Fermi level at which those charges tie. Levels are counted from the same method's conduction edge in the perfect cell, with its atoms at rest, so a negative one is in the gap and a positive one in the band. That edge is at Γ, from a 2×2×2 mesh. Electrons that spread over more than a quarter of the atoms are the band's, and give no value. Atoms' shares and charges, lengths and harmonic wavenumbers are r²SCAN's. A free energy adds the ideal gas and three modes for each atom that comes or goes, and no other change in the film's vibrations or edges. To see whether the glass itself had relaxed, each full shell's form was undone, with any missing O put back in the best of up to 25 holes. A form one hop away wasn't, and may include such a gain. It's the end of one of the lowest few hops, and others may end lower. In, Ga and Zn count as bonded to O within 2.65, 2.35 and 2.5 Å, and to H within 2.45, 2.2 and 2.25. A bond to O is broken or made if it passes that by 0.15 Å on both sides. Coordinates are in Å from the O, the vacant site, the H or the middle of two H.", "film's_making": "The film is modelled by 8 cubic, periodic and stoichiometric cells of 171 atoms, with no surface and no hydrogen of their own. A learned potential cooled each from a melt, at 10 K/ps from 1,900 to 700 K, at no pressure. r²SCAN relaxed the cells to zero pressure, though a cube keeps a shear stress of about 1 GPa, and aged them: it put a vacancy (neutral, and +2) or a proton at each O, or a hydride beside each metal atom, relaxed, undid that and relaxed again, and kept any form that was over 0.04 eV lower with no O–O or metal–metal bond. A wider search can still find lower ones. A sputtered or ALD film isn't made so, and its structure may differ.", "known_errors": "At 34 sites r²SCAN's search was repeated with twice the effort and another seed. Of their 60 forms, 49 kept their energy within 0.05 eV. Seven came out lower, by up to 0.4 eV (about 30% of r²SCAN's gap), and four higher, by up to 0.75. Forms in five compositions were relaxed again in cells eight times as large, in r²SCAN at the lower cutoff and with no new search. Some bare vacancies then gave their electrons to the band, and fell by 0.4 to 1.5 eV (30% of r²SCAN's gap or more), so the small cell can hold forms that a film wouldn't. They were all three neutral ones whose filled level lay within 0.3 eV of the conduction edge, three of 13 from there to 0.7, and seven of nine at +1 within 0.6, but none of 13 deeper forms. With electrons kept at the defect, 39 levels moved by 0.05 eV (root mean square; 4% of that gap), and 81 formation energies by 0.06, but 20 others, in which more than five atoms move over 0.5 Å, by 0.18 (15%). At the same structures, 16 r²SCAN levels differed in VASP by 0.04 eV, and 40 formation energies by 0.07 (root mean squares; 3 and 5% of the gap). From each method's conduction edge, 29 levels lay on average 0.57 eV higher in r²SCAN than in the RPA with G₀W₀'s edge, and 0.40 higher in HSE06 (19 and 14% of G₀W₀'s gap). DD-PBE0's and HISS's differed from the RPA's by 2 and 5% of it (root mean squares), though their gaps are 17% wider. Those tests were made before the hydroxyl was searched at −1. With about twice the starts its energy stayed within 0.05 eV at 17 of 24 sites, fell at six, by up to 0.3 eV (about 25% of r²SCAN's gap), and rose at one, by 0.4. A site then also starts from the whole cell's other minima, which lowered about one in eight, by a median of 0.3 eV and up to 1.2. Others may be missed by as much. In cells eight times as large, 20 forms with two electrons trapped beside one H were relaxed again too. Five of the nine whose filled level lay over r²SCAN's conduction edge or within 0.3 eV of it gave them to the band, but none of 11 deeper ones. With their electrons kept, their levels moved by 0.05 eV (root mean square; 3% of r²SCAN's gap). With the hydroxyl, 13 r²SCAN levels differed in VASP by 0.02 eV (2% of the gap), and 11 lay on average 0.57 eV over the RPA's, HSE06's 0.36 over, DD-PBE0's 0.04 under and HISS's 0.06 over (19, 12, 1 and 2% of G₀W₀'s gap). The correction for images puts its whole charge at the H, which by a model of two point charges lowers its level by about 0.02 eV.", "lab_check": "We found no measured thermodynamic level or formation energy of this defect in an amorphous film, so those and their trends with composition are unchecked. r²SCAN and HSE06 make H a shallow donor in crystalline ZnO, In₂O₃ and β-Ga₂O₃, as H or muonium is observed to be, while DD-PBE0 and HISS put its (+1/−1) level 0.3 eV under β-Ga₂O₃'s conduction edge. In dense amorphous InGaZnO₄ each method makes the lowest H⁺ stabler than the lowest H⁻ up to the conduction edge, in all eight cells, and in HSE06 no neutral atom was stable at any of 58 sites, as measured carriers and muons imply. A hydroxyl beside two trapped electrons, which was searched after that check, is stabler than the cell's lowest H⁺ at the edge in one of them in DD-PBE0 and HISS, and in none in r²SCAN or HSE06. With no bar set, H⁻'s filled level there (at the 50 or so sites where it stood out from the valence band) was on average 27% shallower in HSE06 than a measured state that grows with H but may be OH's, and 3 to 6% deeper in HISS and DD-PBE0. Five of hydrogen's harmonic wavenumbers in crystalline ZnO and In₂O₃ were 5.3% from measured ones in r²SCAN (root mean square, with the stretches' anharmonicity taken out), which just misses our bar of 5%. HSE06's gap of amorphous InGaZnO₄ is 21% under measured ones, and DD-PBE0's and HISS's are 8 to 9% over.", "cell": {"atoms": "In18 Ga36 Zn18 O99", "side_Å": 12.81, "film's_density_g/cm³": 5.66}, "site": "cell 7, site 89, an O that was chosen at random, apart from its cell's others", "cell's_gap_eV": {"r²SCAN": 1.63, "HSE06": 2.77, "DD-PBE0": 3.84, "HISS": 3.74, "HSE06, relaxed": 2.82}, "calculated_static_permittivity_in_the_correction": 12.2, "charges": [{"charge": "+1", "starting_structures": "61, of which 7 went to another place or bonding", "hydrogen_is": "a hydroxyl", "hydrogen": [{"nearest_O_Å": 0.971, "next_O_Å": 2.4, "between_those_O_Å": 3.25, "nearest_O's_metals": "In at 2.17 Å (5 O), In at 2.26 Å (6 O), Zn at 2.26 Å (5 O)", "Bader_charge_e": 0.58}], "from_the_chosen_site_Å": 3.29, "film's_change": {"furthest_move": "Zn by 0.57 Å", "move_over_0.5_Å": "1 Zn", "bonds_broken": "1 Zn–O", "bonds_made": "1 Zn–O"}, "atoms_within_3.5_Å_xyz": "H 0.00 0.00 0.00; O -0.40 0.74 -0.49; O -0.38 -2.16 0.97; In -1.08 -0.05 -2.39; Zn -2.02 1.57 0.85; O 2.33 -0.78 1.37; O -2.70 -0.24 0.77; In 0.70 2.72 -0.44; Zn 2.76 0.76 0.18; In -1.57 -0.94 2.34; O 2.18 1.43 -1.53; Zn -1.98 -2.54 -0.13; O 0.76 -0.60 -3.17; O -1.44 -2.21 -2.01; O -0.64 3.12 1.14; O 2.24 2.37 1.15; Zn 0.21 -3.05 -1.63; O -1.62 1.18 2.85", "H's_wavenumbers_cm⁻¹": [3648, 906, 661], "formation_energy_eV": {"r²SCAN": -0.74, "HSE06": -0.55, "DD-PBE0": -0.13, "HISS": -0.23, "HSE06, relaxed": -0.51}, "of_which_the_images'_correction_in_r²SCAN_eV": 0.11, "to_add_for_a_free_energy_eV": {"for its H, against 0.05 bar of H₂": {"100 °C": 0.44, "250 °C": 0.56}}}, {"charge": "0", "searched_without": "any start from the hydroxyl beside trapped electrons, which with one electron may be a form too, and the lowest", "starting_structures": "2, of which 2 gave electrons to the conduction band", "no_form": "r²SCAN found none here, and the hybrids weren't tried."}, {"charge": "−1", "searched_as": "H⁻ on metal", "starting_structures": "45, of which 6 went to another place or bonding and 9 gave electrons to the conduction band", "hydrogen_is": "H on metal", "hydrogen": [{"nearest_O_Å": 2.468, "its_metals": "Zn at 1.69 Å (4 O), Ga at 1.88 Å (4 O)", "Bader_charge_e": -0.48}], "from_the_chosen_site_Å": 2.6, "film's_change": {"furthest_move": "Zn by 0.82 Å", "move_over_0.5_Å": "1 Zn and 1 O", "bonds_broken": "1 Zn–O", "bonds_made": "1 Zn–O"}, "atoms_within_3.5_Å_xyz": "H 0.00 0.00 0.00; Zn -0.96 -1.04 -0.92; Ga 0.81 -1.12 1.28; Zn 0.98 1.96 1.01; O 0.65 0.52 2.32; O 0.12 -2.48 0.22; Ga 0.77 1.31 -2.04; O -0.93 0.70 -2.39; O 2.20 0.24 -1.60; O 0.51 2.69 -0.73; O -2.05 -1.01 1.74; O 2.66 -1.01 1.28; O -2.20 2.20 0.42; O -0.42 -2.10 -2.47; O -2.92 -0.90 -1.28; In -2.71 1.39 -1.40; Ga 1.06 -2.92 -1.33", "H's_wavenumbers_cm⁻¹": [1349, 1060, 644], "highest_filled_Kohn–Sham_level_with_over_8%_on_H,_where_near_or_over_the_valence_edge_eV": {"r²SCAN": -1.29, "HSE06": -2.26, "DD-PBE0": -3.29, "HISS": -3.09, "HSE06, relaxed": -2.22}, "formation_energy_eV": {"r²SCAN": 1.25, "HSE06": 1.13, "DD-PBE0": 0.68, "HISS": 0.8, "HSE06, relaxed": 1.1}, "of_which_the_images'_correction_in_r²SCAN_eV": 0.11, "to_add_for_a_free_energy_eV": {"for its H, against 0.05 bar of H₂": {"100 °C": 0.3}}}, {"charge": "−1", "searched_as": "a hydroxyl beside two trapped electrons", "starting_structures": "100, of which 43 gave electrons to the conduction band and 4 went to another place or bonding, but the structure given came from the searches for H⁻ and its hops", "hydrogen_is": "a hydroxyl", "hydrogen": [{"nearest_O_Å": 0.968, "next_O_Å": 2.55, "between_those_O_Å": 3.05, "nearest_O's_metals": "In at 2.26 Å (6 O), Zn at 2.34 Å (5 O), Zn at 2.42 Å (5 O), In at 2.64 Å (6 O)", "Bader_charge_e": 0.52}], "trapped_electrons": {"of_the_highest_filled_level": "In with 3 O has 33% (and gains 0.96 e)"}, "from_the_chosen_site_Å": 3.22, "film's_change": {"furthest_move": "O by 1.26 Å", "move_over_0.5_Å": "3 O, 2 Zn and 1 In", "bonds_broken": "3 In–O and 2 Zn–O", "bonds_made": "1 Ga–O and 3 Zn–O"}, "atoms_within_3.5_Å_xyz": "H 0.00 0.00 0.00; O 0.19 0.65 0.69; In -0.96 0.59 -2.21; O -0.33 -2.35 0.95; Zn 2.51 0.63 0.38; O -2.57 -0.17 0.58; In -1.37 -0.92 2.14; In 0.66 2.65 -0.25; Zn -2.02 1.61 0.98; O 2.10 1.34 -1.42; O 2.40 -0.95 1.54; Zn 0.45 -2.28 -1.93; O 0.73 -0.65 -3.11; Zn -1.78 -2.92 -0.28; O -1.43 -2.42 -2.04; O -0.69 3.17 1.30", "H's_wavenumbers_cm⁻¹": [3649, 836, 553], "trapped_electrons'_Kohn–Sham_level_eV": {"r²SCAN": -0.19, "HSE06": -0.69, "DD-PBE0": -1.58, "HISS": -1.08, "HSE06, relaxed": -0.82}, "formation_energy_eV": {"r²SCAN": 1.03, "HSE06": 0.78, "DD-PBE0": 0.36, "HISS": 0.63, "HSE06, relaxed": 0.72}, "of_which_the_images'_correction_in_r²SCAN_eV": 0.08, "relaxed_at_+1,_in_r²SCAN_at_the_lower_cutoff": {"over_the_form_given_at_+1_eV": 0.85, "film's_furthest_atom_from_its_first_place_Å": 1.08}}], "level_(+1/−1)_from_the_conduction_edge_eV": {"r²SCAN": 0.88, "HSE06": 0.66, "DD-PBE0": 0.25, "HISS": 0.43, "HSE06, relaxed": 0.62}, "that_level_with_each_form_at_−1_eV": {"searched as H⁻ on metal": {"r²SCAN": 1.0, "HSE06": 0.84, "DD-PBE0": 0.4, "HISS": 0.52, "HSE06, relaxed": 0.81}, "searched as a hydroxyl beside two trapped electrons": {"r²SCAN": 0.88, "HSE06": 0.66, "DD-PBE0": 0.25, "HISS": 0.43, "HSE06, relaxed": 0.62}}, "stable_charge_at_the_conduction_edge,_before_any_hop": {"r²SCAN": "+1", "HSE06": "+1", "DD-PBE0": "+1", "HISS": "+1", "HSE06, relaxed": "+1"}, "those_methods_agree_on_it": true, "notes": ["In the second form at −1, in r²SCAN, the highest filled level lies over the conduction edge or within 0.3 eV of it, so in a larger cell the band may take its electrons.", "In the second form at −1, the film doesn't go back once the defect is undone, but in r²SCAN stays 0.45 eV over where it began."], "note_on_the_runs": "A run of rough relaxations has up to four, with the time of all and the steps of the longest.", "run_times": ["rough r²SCAN relaxations of a search, in our DFT code, 33 runs (171 to 172 atoms): 40 to 632 s each on 8 vCPUs (AMD EPYC, Intel Xeon).", "relaxations with a learned potential, and not DFT, 2 runs (172 atoms): 5 to 7 s each on one shared H100.", "r²SCAN relaxation and single point, in our DFT code, 6 runs (171 to 172 atoms): 150 to 274 s each on 8 vCPUs (AMD EPYC).", "single points in HSE06, DD-PBE0, HISS, with the search for lower states, in our DFT code, 3 runs (171 to 172 atoms): 39 to 74 s each on one H200.", "HSE06 relaxation and single point, in our DFT code, 3 runs (171 to 172 atoms): 20 to 29 s each on one H200.", "r²SCAN force constants by finite differences, in our DFT code, 3 runs (172 atoms): 209 to 615 s each on 8 vCPUs (AMD EPYC, Intel Xeon).", "the molecule H₂ in each method, in our DFT code (2 atoms): 43 s on one H200.", "rough r²SCAN relaxations of a search, in our DFT code, 27 runs (171 to 172 atoms): 157 to 3,434 s each on 4 vCPUs (AMD EPYC, Intel Xeon).", "single points in HSE06, DD-PBE0, HISS, with the search for lower states, in our DFT code (172 atoms): 61 s on one H100.", "HSE06 relaxation and single point, in our DFT code (172 atoms): 34 s on one H100.", "r²SCAN relaxation and single point, in our DFT code (171 atoms): 12 s on one H200.", "single points in r²SCAN, HSE06, DD-PBE0, HISS, with the search for lower states, in our DFT code (171 atoms): 122 s on one H200.", "single points in HSE06, with the search for lower states, in our DFT code (171 atoms): 40 s on one H200."]}